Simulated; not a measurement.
{"formula": "P", "space_group": "P-1", "property": "point defect", "of": {"defect": "C on P's site", "site": ["P", "2i", 0.0379, 0.1029, 0.3457]}, "method": {"name": "HSE06 supercell at one k-point, with the atoms held where r²SCAN+rVV10 left them after a search in PBEsol, and corrected for its size", "program": "VASP 6.6.1, with our DFT code for the band gap and the permittivities, and pydefect 0.10.1 for the correction"}, "notes": ["Only the nearest neighbours are listed, so longer bonds may be left out.", "The remaining notes are on the crystal's structure and ground state.", "The gap in r²SCAN+rVV10 is typically 20 to 30% too narrow, by our tests."], "structure": {"cell": {"a": 7.134, "b": 11.684, "c": 12.376, "alpha": 105.01, "beta": 107.13, "gamma": 96.34}, "sites": [["P", "2i", 0.0042, 0.4296, 0.3366], ["P", "2i", 0.0362, 0.9495, 0.4209], ["P", "2i", 0.0379, 0.1029, 0.3457], ["P", "2i", 0.0369, 0.4732, 0.7955], ["P", "2i", 0.0467, 0.9887, 0.8463], ["P", "2i", 0.0822, 0.4172, 0.0656], ["P", "2i", 0.1193, 0.8342, 0.9082], ["P", "2i", 0.181, 0.2699, 0.1344], ["P", "2i", 0.2305, 0.6585, 0.3328], ["P", "2i", 0.2344, 0.8273, 0.6478], ["P", "2i", 0.2422, 0.7243, 0.7733], ["P", "2i", 0.2506, 0.1858, 0.6565], ["P", "2i", 0.2574, 0.7756, 0.2233], ["P", "2i", 0.2898, 0.3689, 0.3291], ["P", "2i", 0.2981, 0.2406, 0.8481], ["P", "2i", 0.3635, 0.0808, 0.9054], ["P", "2i", 0.3842, 0.6705, 0.089], ["P", "2i", 0.4038, 0.499, 0.129], ["P", "2i", 0.4627, 0.5449, 0.3249], ["P", "2i", 0.4889, 0.9737, 0.7723], ["P", "2i", 0.489, 0.0825, 0.65]], "relaxed_in": "r²SCAN+rVV10", "starting_structure": "a calculated one from the Materials Project"}, "values": {"host_band_gap_eV": 2.34, "stable_charges": [0, -1], "transition_levels": [{"charges": "0/-1", "above_valence_band_eV": 1.04, "below_conduction_band_eV": 1.3}]}, "ground_state": {"method": "r²SCAN+rVV10", "program": "our DFT code", "energy_above_hull_meV_per_atom": 0, "magnetic_order": "none"}, "notes_on_the_results": {"notes": ["Charges from +1 to −1 were calculated, in a supercell of 84 atoms whose images lie 12.4 Å apart. There, at one mean-value k-point, away from Γ, VASP relaxed ten defect structures with PBEsol, and then, with r²SCAN+rVV10, the best at each charge that the defect held. A relaxation stops, often at its first step in the second functional, once it is predicted to gain under 4 meV more in the first or 8 meV in the second, and that gain is counted. One that runs out of steps may have up to 50 meV left. The size correction (after Kumagai and Oba) uses a static permittivity of 6.2 to 10.4 by axis. Of three sites it is on the one that is lowest at a charge of −1, by 0.62 and 0.66 eV in PBEsol. Its other charges were started only there, and on another site its levels may differ. Of the 21 sites that P has, only three were calculated.", "VASP then ran HSE06 on three of the defect's structures and on the perfect cell, with the atoms held. Those are the states that were stable in r²SCAN or might become so, and the hybrid hasn't tested any other charge. The valence-band top is the perfect cell's highest level, moved by r²SCAN's step from its k-point to the true top, and the gap of 2.3 eV is HSE06's by our DFT code.", "As the Fermi level rises through the gap, the defect's charge goes from 0 to −1. (0/−1) lies 1.04 eV above the valence-band top and 1.30 eV below the conduction-band bottom. No positive state was found to be stable in the gap (though +1 misses by under 0.01 eV).", "Counting from the valence-band top, the study from r²SCAN+rVV10's energies, in the same gap, has (0/−1) at 1.04 eV.", "At a charge of −1, it has 3 P at 1.77 Å, where P had 3 P at 2.21 Å, and lies 0.5 Å off the site. At a charge of 0, with one unpaired electron and 52% of the atoms' spin on one C, it has 3 P at 1.79 Å, where P had 3 P at 2.21 Å, and lies 0.7 Å off the site."], "on_the_method": {"known_error": "Only two deep acceptors' levels were checked, which were 0.06 and 0.13 eV deeper than measured."}}, "run_times": {"this_property": ["Our DFT code, r²SCAN single point, 2 runs (42 atoms): 10 s (12 k-points) and 19 s (48 k-points) on 16 vCPUs (AMD EPYC).", "Our DFT code, r²SCAN single point with band energies, 4 runs (42 atoms, 12 k-points): from 16 s (bands at 15 k-points) to 51 s (bands at 74 k-points) on 16 vCPUs (AMD EPYC), summing to 2.4 min.", "Our DFT code, HSE06 single point with band energies (42 atoms, 6 k-points, bands at 8 k-points): 7.3 min on 32 vCPUs (AMD EPYC).", "Our DFT code, r²SCAN single point with band energies (42 atoms, 24 k-points, bands at 4 k-points): 14 s on 16 vCPUs (AMD EPYC).", "Our DFT code, r²SCAN DFPT Γ-point phonons, permittivity and Born charges with their ground state (42 atoms, 24 k-points, further k-points of its own for the field's response): 6.0 min on 16 vCPUs (AMD EPYC).", "pydefect, finite-size charge corrections, 11 runs: 2 to 4 s each on 4 vCPUs (AMD EPYC), summing to 35 s.", "Its runs, timed or not, include those on the perfect crystal, and the semilocal search for the defect's structures."]}}